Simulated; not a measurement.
{"formula": "ZnIn2S4", "space_group": "P-3m1", "property": "electronic permittivity and Born charges", "method": {"name": "HSE06 perturbation theory, with the ions held, on the structure from r²SCAN+rVV10", "program": "dft", "known_error": "In our tests of HSE06 on 19 crystals without moments, the electronic permittivity was typically 2% from the measured one, and at worst 35% too low."}, "notes": ["The indices and the reflectance, at normal incidence, hold well below the gap and above the vibrations, and the polarisability is by Clausius and Mossotti's relation. A single permittivity is a mean over directions, and the single index and the reflectance follow from the mean electronic permittivity. The principal indices are listed lowest first, and the birefringence is their spread.", "Tensors have x along a and y in the plane of a and b, and a Born tensor is that of the atom at its site's listed position, with a row for each direction of the field. An element's sites are numbered in the structure's order.", "The structure's stability wasn't tested in HSE06."], "caution": "Some of these results are doubtful; see the notes after them.", "structure": {"cell": {"a": 3.883, "c": 24.777}, "sites": [["Zn", "2d", "1/3", "2/3", 0.0421], ["In", "2c", 0, 0, 0.2316], ["In", "2d", "1/3", "2/3", 0.6068], ["S", "2d", "1/3", "2/3", 0.1836], ["S", "2d", "1/3", "2/3", 0.4388], ["S", "2d", "1/3", "2/3", 0.703], ["S", "2d", "1/3", "2/3", 0.9384]], "relaxed_in": "r²SCAN+rVV10", "starting_structure": "a calculated one from the Materials Project"}, "values": {"electronic_permittivity": 5.68, "refractive_index": 2.38, "principal_refractive_indices": [2.305, 2.423, 2.423], "birefringence": 0.118, "reflectance_below_the_gap": 0.167, "electronic_polarisability_Å3_per_formula_unit": 23.5, "electronic_permittivity_tensor": [[5.87, 0, 0], [0, 5.87, 0], [0, 0, 5.31]], "born_charges_e": [{"site": "Zn", "mean": 1.98, "tensor": [[2.1, 0, 0], [0, 2.1, 0], [0, 0, 1.75]]}, {"site": "In1", "mean": 3.23, "tensor": [[3.9, 0, 0], [0, 3.9, 0], [0, 0, 1.9]]}, {"site": "In2", "mean": 2.61, "tensor": [[2.83, 0, 0], [0, 2.83, 0], [0, 0, 2.17]]}, {"site": "S1", "mean": -1.93, "tensor": [[-2.44, 0, 0], [0, -2.44, 0], [0, 0, -0.9]]}, {"site": "S2", "mean": -2.02, "tensor": [[-2.44, 0, 0], [0, -2.44, 0], [0, 0, -1.19]]}, {"site": "S3", "mean": -1.87, "tensor": [[-1.83, 0, 0], [0, -1.83, 0], [0, 0, -1.95]]}, {"site": "S4", "mean": -2.0, "tensor": [[-2.11, 0, 0], [0, -2.11, 0], [0, 0, -1.78]]}]}, "measured": ["Measured on ZnIn2S4 (layered): electronic permittivity 6 (in the basal plane, 300 K, infrared).", "Measured on ZnIn2S4 (phase not stated): electronic permittivity 6 (in the basal plane, 300 K, uniaxial (non-spinel) modification, infrared).", "Measured on ZnIn2S4 (R3m): refractive index 2.5 (single crystal, at 480 nm, interference fringes at 10 micrometre wavelength)."], "ground_state": {"method": "r²SCAN+rVV10", "program": "dft", "energy_above_hull_meV_per_atom": 83, "magnetic_order": "none"}, "notes_on_the_results": {"notes": ["The DFT code puts the error of ε∞ from its k-points at 0.11, or 1.9% of its mean, which is within the 5% that we allow.", "Where the gap without exact exchange is narrow or closed, as it is here, HSE06's electronic permittivity can be far off.", "The remaining notes are on the crystal's structure and ground state.", "The crystal's relaxation moved far from the starting structure.", "The crystal lies 83 meV per atom above another structure of this formula, one from the Materials Project in space group Fd-3m.", "At its size, the gap in r²SCAN+rVV10 is typically 20 to 40% too narrow, by our tests, and can be under half the real one."]}, "run_times": {"this_property": ["HSE06 single point (14 atoms, 36 k-points): 25 s on 16 vCPUs (Intel Xeon).", "HSE06 DFPT permittivity and Born charges with their ground state (14 atoms, 36 k-points, 288-point k-mesh for the field's response in a reduced basis, 9-point k-mesh for the exact exchange in that response): 27 min on 32 vCPUs (Intel Xeon).", "Together these used 14 vCPU-hours."]}}